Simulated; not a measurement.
{"formula": "CaTa2O3(PO4)2", "space_group": "C2/c", "property": "refractive index and optical absorption", "method": {"name": "r²SCAN by independent particles, moved to HSE06's gap, without excitons, local fields, phonons or spin–orbit coupling", "program": "dft", "known_error": "In our tests on 54 crystals with direct gaps over 1.2 eV, it missed the refractive index measured below the gap by 3% on average, while Abbe numbers were about a quarter too high, and absorption near the edge was often only half the measured."}, "notes": ["The onsets share the error of HSE06's gap. In our tests on 35 oxides of early transition metals to which it gave over 4 eV, HSE06's gap was always wider than the measured one, mostly an edge of absorption, by 1.0 eV on average.", "The remaining notes are on the crystal's structure and ground state.", "In a wide-gap oxide of Ti, V, Nb, Ta, Mo or W, the gap in r²SCAN is typically 0 to 15% below the measured edge of absorption, by our tests."], "caution": "Some of these results are doubtful; see the notes after them.", "values": {"refractive_index_at_long_wavelengths": 1.83, "electronic_permittivity": 3.35, "refractive_index_at_589_nm": 1.86, "refractive_index_at_589_nm_by_polarisation": {"along b": 1.85, "at 35° from a": 1.86, "at 31° from c": 1.88}, "birefringence_at_long_wavelengths": 0.021, "birefringence_at_589_nm": 0.026, "abbe_number": 34, "onset_of_direct_absorption_at_1_per_μm_eV": 5.25, "onset_above_band_gap_eV": 0.23, "onset_of_direct_absorption_at_10_per_μm_eV": 5.38, "direct_absorption_at_589_nm_per_μm": 0, "efficiency_of_an_ideal_solar_cell_0.5_μm_thick_by_direct_absorption_percent": 0.0}, "structure": {"cell": {"a": 14.969, "b": 10.793, "c": 5.225, "beta": 93.75}, "sites": [["Ca", "4e", 0, 0.1057, 0.25], ["Ta", "8f", 0.1245, 0.3795, 0.2329], ["P", "8f", 0.1482, 0.1671, 0.7431], ["O", "4e", 0, 0.3319, 0.25], ["O", "8f", 0.0841, 0.0689, 0.6352], ["O", "8f", 0.1117, 0.4756, 0.9268], ["O", "8f", 0.1199, 0.2154, 0.0045], ["O", "8f", 0.1502, 0.2743, 0.5491], ["O", "8f", 0.244, 0.1149, 0.7868]], "relaxed_in": "r²SCAN", "starting_structure": "a guess, made by putting other elements into another crystal's structure, and relaxing or resizing it with learned potentials"}, "ground_state": {"method": "r²SCAN", "program": "dft", "energy_above_hull_meV_per_atom": 0, "magnetic_order": "none"}, "notes_on_the_results": {"notes": ["Every transition is moved up by 1.10 eV, which makes the least direct gap 5.04 eV, as in HSE06. The band gap in HSE06 is 5.02 eV, and without phonons nothing is absorbed between the two.", "The transition across r²SCAN's least direct gap, at Γ, is forbidden or nearly so: its Kane energy 2|p|²/m is under 0.01 eV. The first transition at that point whose mean Kane energy is 1 eV or more lies 0.30 eV higher.", "Some polarisation reaches 1 per μm at 5.10 eV, and at 5.29 eV all of them do, a spread of 0.19 eV. The first polarisation lies along b and the last at 38° from a, 90° apart. In between, the strongest absorption falls back to 1.0 per μm, at 5.20 eV.", "Up to 12 eV, the mean ε₂, smoothed, has peaks of 3.3 at 6.0 eV and 4.0 at 6.9 eV.", "Spin–orbit coupling, which is left out, narrows the least direct gap by 0.08 eV, and may move the onsets by as much."]}, "run_times": {"this_property": ["HSE06 single point with band energies (32 atoms, 12 k-points, bands at 4 k-points): 44 s on 16 vCPUs (AMD EPYC).", "r²SCAN single point with independent-particle optics, 2 runs (32 atoms, 45 k-points): 19 s (1 k-point for the optics, 84 empty bands) and 4.5 min (122 empty bands) on 16 vCPUs (AMD EPYC).", "Together these used 89 vCPU-minutes."]}}